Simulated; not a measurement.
{"formula": "MgPd2PtO6", "space_group": "Cmmm", "property": "surface energy and work function", "of": {"face": "(1 1 0)", "terminations": ["O, with PdPt at 0.48 Å beneath it as cut", "O, with O at 0.08 Å and MgPd at 0.94 Å beneath it as cut"]}, "method": {"name": "r²SCAN on a slab", "program": "dft", "known_error": "In our r²SCAN tests, work functions were 0.2 eV too low on average and up to 0.7 (37 faces of 16 crystals), and five elements' mean surface energies within 21% of measurement; compounds' are untested."}, "notes": ["The surface stress is rough: in our test on one face of a metal, it went from 0.8 to 1.9 N/m with the mesh and the thickness.", "The cut breaks 5.2 Mg–O (2.41 Å), 5.2 Pd–O (2.04 Å) and 5.2 Pt–O (1.94 Å) bonds per nm², for the two new faces together.", "The slab's two sides differ, so its energy and stress are their means, and any pair of numbers is in the order of the terminations.", "The slab is bare and stoichiometric. A learned potential (PET-OMat) chose its cut and starting positions, from which r²SCAN relaxed it, with its middle held. A reconstruction may have been missed, and no other thickness was tried.", "The values leave out spin–orbit coupling."], "caution": "The crystal's structure or ground state is in some doubt; see the notes after the results.", "values": {"mean_surface_energy_J_per_m2": 1.92, "work_function_eV": [5.02, 7.8], "mean_tensile_surface_stress_averaged_over_directions_N_per_m": 3.1, "outer_atoms_move_out_from_slab_middle_A": [{"O": 0.15}, {"O": 0.08}]}, "structure": {"cell": {"a": 7.094, "b": 9.887, "c": 3.153}, "sites": [["Mg", "2a", 0, 0, 0], ["Pd", "4f", 0.25, 0.25, 0.5], ["Pt", "2b", 0.5, 0, 0], ["O", "4j", 0, 0.149, 0.5], ["O", "8p", 0.2101, 0.3737, 0]], "relaxed_in": "r²SCAN", "starting_structure": "a calculated one from the Open Quantum Materials Database", "slab": {"atoms": 30, "thickness_A": 17.3, "surface_cell": {"a": 3.15, "b": 6.08, "gamma": 90.0}}}, "ground_state": {"method": "r²SCAN", "program": "dft", "energy_above_hull_meV_per_atom": 39, "magnetic_order": "none"}, "notes_on_the_results": {"notes": ["Another cut of this face gives 1.99 J/m², as the mean of its two sides.", "The remaining notes are on the crystal's structure and ground state.", "In r²SCAN, a gap as narrow as this crystal's is often half the real one, or less.", "Spin–orbit coupling takes the ground state's density of states at the Fermi level from 0.00 to 0.06 per eV per atom."]}, "run_times": {"this_property": ["The learned potential PET-OMat, first guess at the structure, which DFT may not use (10 atoms): 11 s on 4 vCPUs (Intel Xeon).", "The learned potential PET-OMat, screening and relaxations of candidate slabs, 3 runs (at most 112 atoms): from 49 s (1 face) to 9.3 min (13 faces) on 16 vCPUs, summing to 12 min.", "r²SCAN relaxation in a fixed cell, 4 runs (cell with vacuum): from 23 s (40 atoms, 36 k-points, 7 steps) to 3.8 min (60 atoms, 36 k-points, 7 steps) on 16 vCPUs, summing to 6.7 min.", "r²SCAN single point, 8 runs: from 8 s (10 atoms, 1,600 k-points) to 76 s (40 atoms, 81 k-points, cell with vacuum) on 16 vCPUs, summing to 5.1 min.", "r²SCAN single point with band energies (40 atoms, 64 k-points, bands at 13 k-points, cell with vacuum): 71 s on 16 vCPUs (Intel Xeon).", "Together these used 6.6 vCPU-hours.", "These runs were for 4 cuts of its faces together."]}}